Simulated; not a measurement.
{"formula": "Na2SrBr2Cl2", "space_group": "C2/m", "property": "effective masses", "method": {"name": "r²SCAN+rVV10 without spin–orbit coupling or phonons, as the bare bands' conductivity masses, averaged over each edge's carriers at 300 K", "program": "The DFT code and BoltzTraP2 26.3.1", "known_error": "In our tests against HSE06 with spin–orbit coupling, r²SCAN's mean masses were 8% off for the electrons of 12 semiconductors and 13% off for the holes of nine, which were mostly too light."}, "notes": ["A carrier's mass is the harmonic mean over directions.", "The distance to the next band is the least at one k-point, among the states within 0.1 eV of the edge.", "Coordinates of k are in the reciprocal axes of the conventional cell.", "The remaining notes are on the crystal's structure and ground state.", "The gap of a halide in r²SCAN+rVV10 is typically 25 to 35% too narrow, by our tests."], "structure": {"cell": {"a": 14.787, "b": 4.233, "c": 6.914, "beta": 111.83}, "sites": [["Na", "4i", 0.2754, 0, 0.2859], ["Sr", "2a", 0, 0, 0], ["Br", "4i", 0.1215, 0, 0.4561], ["Cl", "4i", 0.3626, 0, 0.9982]], "relaxed_in": "r²SCAN+rVV10", "starting_structure": "a calculated one from the Alexandria database"}, "values": {"electron_mass_mₑ": 0.39, "electron_masses_by_direction_mₑ": {"along b": 0.38, "normal to the bc plane": 0.39, "along c": 0.4}, "electron_density_of_states_mass_mₑ": 0.38, "effective_density_of_conduction_states_at_300_K_per_cm3": 5.9e+18, "conduction_bottom_at": "Γ", "distance_to_the_next_conduction_band_eV": 0.48, "hole_mass_mₑ": 2.0, "hole_masses_by_direction_mₑ": {"along a": 0.78, "along b": 6.8, "normal to the ab plane": 15}, "hole_density_of_states_mass_mₑ": 5.0, "effective_density_of_valence_states_at_300_K_per_cm3": 2.8e+20, "valence_top_at": "near k = (0, 0.14, 0.01)", "distance_to_the_next_valence_band_eV": 0.11}, "ground_state": {"method": "r²SCAN+rVV10", "program": "dft", "energy_above_hull_meV_per_atom": 92, "magnetic_order": "none"}, "notes_on_the_results": {"notes": ["The remaining notes are on the crystal's structure and ground state.", "The crystal's relaxation began in space group P-1 with 7 atoms in the primitive cell, and ended within 0.03 Å of the higher symmetry of space group C2/m."]}, "run_times": {"this_property": ["r²SCAN+rVV10 single point with band energies, 5 runs (7 atoms, 54 k-points): from 6 s (bands at 264 k-points) to 12 s (bands at 320 k-points) on 16 vCPUs (Intel Xeon), summing to 45 s.", "r²SCAN+rVV10 single point with band energies (7 atoms, 54 k-points, bands at 1 k-point): 9 s on 4 vCPUs (Intel Xeon).", "BoltzTraP2, band interpolation and Boltzmann transport (7 atoms, 4 bands, 649 irreducible k-points): 10 s on 4 vCPUs (AMD EPYC).", "Together these used 13 vCPU-minutes."]}}